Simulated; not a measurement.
{"series": "Ti in place of Au at the dislocations of Au", "what_changes": "the dislocation", "about": "These values are gathered from the members' own records, and the series may have further members that aren't given here. A pair of members is compared in the methods that have both. The methods disagree on it if two put it in opposite orders, each by more than any stated margin, and it's otherwise too close to tell if one is within that margin. Signs are counted likewise. A percentage is null where the mean size is within the margin. Agreement between methods doesn't show that they're right.", "quantities": [{"quantity": "the binding energy at the best place found, in eV (positive for attraction)", "methods_and_checks": ["Plane-wave PAW DFT, on periodic arrays of dislocations 1 to 4 nm apart. PBEsol relaxed the structures, or RPBE those of Fe, Co and Ni, and the other methods are single points. This kind of calculation narrowly missed its check against measurements. r²SCAN gave 9 of 13 bindings within a factor of 1.5 (median error 18%), while H in Al, N in Fe, O in Ta and Ag in Al were 36 to 70% too weak. Differences between like cases had 13 of 16 signs right, but a median error of 53%, where 50% was allowed. That covers only the hosts Al, Fe, Ni, Cu, Ag, Ta and W."], "members": [{"member": "1/2⟨110⟩ 60° dislocation", "note": "Its record lists doubts.", "PBEsol": -0.05, "r²SCAN": -0.06, "RPBE": -0.06}, {"member": "1/2⟨110⟩ edge dislocation", "note": "Its record lists doubts.", "PBEsol": -0.03, "r²SCAN": 0.0, "RPBE": 0.01}], "agreement": {"margin": 0.03, "all methods": {"on_each_member's_sign": {"agree": 1, "disagree": 0, "too_close_to_tell": 1}, "on_each_pair's_order": {"agree": 0, "disagree": 0, "too_close_to_tell": 1}}, "r²SCAN against PBEsol": {"on_each_member's_sign": {"agree": 1, "disagree": 0, "too_close_to_tell": 1}, "on_each_pair's_order": {"agree": 0, "disagree": 0, "too_close_to_tell": 1}, "mean_difference": 0.01, "mean_absolute_difference_as_percent_of_the_mean_size": 50.0, "mean_absolute_difference_in_changes_between_members_as_percent_of_their_mean_size": null}, "RPBE against PBEsol": {"on_each_member's_sign": {"agree": 1, "disagree": 0, "too_close_to_tell": 1}, "on_each_pair's_order": {"agree": 0, "disagree": 0, "too_close_to_tell": 1}, "mean_difference": 0.015, "mean_absolute_difference_as_percent_of_the_mean_size": 62.5, "mean_absolute_difference_in_changes_between_members_as_percent_of_their_mean_size": null}}}]}